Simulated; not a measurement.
{"formula": "C4H4CaO6", "space_group": "C2/c", "property": "point defect", "of": {"defect": "Ca vacancy"}, "method": {"name": "HSE06 supercell at one k-point, with the atoms held where r²SCAN+rVV10 left them after a search in PBEsol, and corrected for its size", "program": "VASP 6.6.1, with our DFT code for the band gap and the permittivities, and pydefect 0.10.1 for the correction"}, "notes": ["Charges from +2 to −2 were calculated, in a supercell of 120 atoms whose images lie 9.6 Å apart. There, at one mean-value k-point, away from Γ, VASP relaxed 14 defect structures with PBEsol, and then, with r²SCAN+rVV10, the best at each charge that the defect held. A relaxation stops, often at its first step in the second functional, once it is predicted to gain under 4 meV more in the first or 8 meV in the second, and that gain is counted. One that runs out of steps may have up to 50 meV left. The size correction (after Kumagai and Oba) uses a static permittivity of 4.7 to 5.5 by axis.", "Only the nearest neighbours are listed, so longer bonds may be left out.", "The remaining notes are on the crystal's structure and ground state.", "The gap in r²SCAN+rVV10 is typically 20 to 30% too narrow, by our tests."], "caution": "Some of these results are doubtful; see the notes after them.", "values": {"host_band_gap_eV": 6.31, "stable_charges": [0, -2], "further_charges_may_be_stable": true, "transition_levels": [{"charges": "0/-2", "above_valence_band_eV": 3.03, "below_conduction_band_eV": 3.28}]}, "structure": {"cell": {"a": 17.462, "b": 7.839, "c": 9.404, "beta": 121.6}, "sites": [["Ca", "8f", 0.1249, 0.2308, 0.2989], ["H", "8f", 0.0745, 0.4044, 0.8511], ["H", "8f", 0.1313, 0.1044, 0.9347], ["H", "8f", 0.1549, 0.4186, 0.6509], ["H", "8f", 0.2298, 0.2237, 0.8866], ["C", "8f", 0.0262, 0.305, 0.5317], ["C", "8f", 0.1146, 0.351, 0.6906], ["C", "8f", 0.1656, 0.1863, 0.7763], ["C", "8f", 0.1886, 0.088, 0.6638], ["O", "8f", 0.0329, 0.2305, 0.419], ["O", "8f", 0.0482, 0.3393, 0.9859], ["O", "8f", 0.1048, 0.4605, 0.7988], ["O", "8f", 0.1152, 0.0805, 0.8193], ["O", "8f", 0.1695, 0.0676, 0.1419], ["O", "8f", 0.2261, 0.1683, 0.5999]], "relaxed_in": "r²SCAN+rVV10", "starting_structure": "a measured one from the Crystallography Open Database"}, "ground_state": {"method": "r²SCAN+rVV10", "program": "our DFT code", "energy_above_hull_meV_per_atom": 133, "magnetic_order": "none"}, "notes_on_the_results": {"notes": ["VASP then ran HSE06 on three of the defect's structures and on the perfect cell, with the atoms held. Those are the states that were stable in r²SCAN or might become so, and the hybrid hasn't tested any other charge. The valence-band top is the perfect cell's highest level, moved by r²SCAN's step from its k-point to the true top, and the gap of 6.3 eV is HSE06's by our DFT code.", "As the Fermi level rises through the gap, the defect's charge goes from 0 to −2. (0/−2) lies 3.03 eV above the valence-band top and 3.28 eV below the conduction-band bottom. It takes more than one electron at once (negative U), and there the charge −1 lies 0.84 eV higher. No positive state was found to be stable in the gap.", "Counting from the valence-band top, the study from r²SCAN+rVV10's energies, in the same gap, has (0/−2) at 3.01 eV.", "At a charge of 0, one C atom nearby moves 1.1 Å towards the site, and then has 2 O at 1.17 Å, and one H and one O have formed a bond of 1.02 Å. At a charge of −2, its 8 nearest O (at first 2.37 to 2.65 Å away) move by 0.1 to 0.4 Å outwards, and its nearest C (at first 2.89 Å away) moves about 0.1 Å outwards.", "The study in r²SCAN has these doubts, which the hybrid hasn't tested. Two or more of the vacancy's holes can bond the anions around it in many ways, and the search began from few of those. In our tests on cations' vacancies a wider one lowered some states by over 1 eV, and changed the stable charges of 25 of 38, mostly by adding a positive one low in the gap. So at the charges that hold that many holes the energy may be too high, and a stable charge or a level may be missing or wrong.", "HSE06 often makes so wide a gap too narrow, by a few tenths of an eV or, in the widest, by over 2 eV, so levels may lie further from one edge or both than is given, and one just inside the true gap may be missed."], "on_the_method": {"known_error": "This sort of defect wasn't checked systematically, but donors' levels deeper than 0.1 eV were 0.3 eV from measured ones on average, and anion vacancies' 0.5 eV."}}, "run_times": {"this_property": ["Our DFT code, r²SCAN single point, 2 runs (60 atoms): 9 s (24 k-points) and 16 s (72 k-points) on 16 vCPUs (AMD EPYC).", "Our DFT code, r²SCAN single point with band energies, 4 runs (60 atoms): from 12 s (24 k-points, bands at 15 k-points) to 33 s (24 k-points, bands at 64 k-points) on 16 vCPUs, summing to 75 s.", "Our DFT code, HSE06 single point (60 atoms, 16 k-points): 1.9 min on 16 vCPUs (AMD EPYC).", "Our DFT code, r²SCAN DFPT Γ-point phonons, permittivity and Born charges with their ground state (60 atoms, 24 k-points, further k-points of its own for the field's response): 5.1 min on 16 vCPUs (Intel Xeon).", "pydefect, finite-size charge corrections, 15 runs: 2 to 3 s each on 4 vCPUs (AMD EPYC), summing to 38 s.", "Its runs, timed or not, include those on the perfect crystal, and the semilocal search for the defect's structures."]}}